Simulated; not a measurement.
{"formula": "Si3P4", "space_group": "P-43m", "property": "dielectric response", "method": {"name": "r²SCAN perturbation theory, at 0 K", "program": "dft", "known_error": "In our tests against measurements, in r²SCAN, electronic permittivities of main-group and closed-shell compounds were typically 4% too high (65 crystals), and static ones under 20 were 4% off (85, mostly measured at room temperature)."}, "notes": ["In our tests on crystals that have gaps under 1.5 eV and no Pb or Bi, the electronic permittivity was up to 40% off.", "The indices and the reflectance, at normal incidence, hold well below the gap and above the vibrations, and the polarisability is by Clausius and Mossotti's relation.", "Tensors have x along a and y in the plane of a and b, and a Born tensor is that of the atom at its site's listed position, with a row for each direction of the field.", "The listed frequencies are harmonic, at Γ and transverse, with each degenerate set given once. Stability away from Γ wasn't calculated.", "The static permittivity is for a cell that keeps its shape, so it leaves out any part from a piezoelectric strain."], "caution": "Some of these results are doubtful; see the notes after them.", "structure": {"cell": {"a": 5.083}, "sites": [["Si", "3c", 0, 0.5, 0.5], ["P", "4e", 0.2274, 0.2274, 0.2274]], "relaxed_in": "r²SCAN", "starting_structure": "a calculated one from the Alexandria database"}, "values": {"static_permittivity": 13.1, "electronic_permittivity": 11.5, "ionic_permittivity": 1.57, "refractive_index": 3.4, "principal_refractive_indices": [3.398, 3.398, 3.398], "birefringence": 0.0, "reflectance_below_the_gap": 0.297, "electronic_polarisability_Å3_per_formula_unit": 24.4, "static_permittivity_tensor": [[13.1, 0, 0], [0, 13.1, 0], [0, 0, 13.1]], "electronic_permittivity_tensor": [[11.5, 0, 0], [0, 11.5, 0], [0, 0, 11.5]], "born_charges_e": [{"site": "Si", "mean": 2.0, "tensor": [[2.61, 0, 0], [0, 1.7, 0], [0, 0, 1.7]]}, {"site": "P", "mean": -1.5, "tensor": [[-1.5, 0.32, 0.32], [0.32, -1.5, 0.32], [0.32, 0.32, -1.5]]}], "infrared_active_frequencies_cm-1": [199, 415, 516], "permittivity_that_each_adds": [0.33, 0.57, 0.66], "other_optical_frequencies_cm-1": [163, 312, 385, 441], "highest_polar_longitudinal_frequency_cm-1": 532}, "measured": ["Measured on Si3P4 (P-43m): highest zone-centre phonon 494 cm⁻¹ (nanostructure, infrared absorption)."], "ground_state": {"method": "r²SCAN", "program": "dft", "energy_above_hull_meV_per_atom": 31, "magnetic_order": "none"}, "notes_on_the_results": {"notes": ["The k-mesh may be coarse for the vibrations. It wasn't refined further, since a small error in their forces would change the static permittivity by under 4%.", "The least direct gap is only 0.72 eV in r²SCAN, whose gaps are usually too narrow, so the electronic permittivity and the figures that grow with it may be too large. In our tests r²SCAN's ε∞ was 7% above measurement in GaAs, but 29% in Cu₂O, whose band edge has d states.", "Of the 1.57 that the ions add to the mean permittivity, 0.66 comes from the vibration at 516 cm⁻¹ (kinetic energy 69% Si and 31% P), 0.57 from that at 415 cm⁻¹ (67% Si and 33% P) and 0.33 from that at 199 cm⁻¹ (76% P and 24% Si). The polar vibrations' mean frequency, weighted by what each adds and taken over inverse squares, is 332 cm⁻¹.", "The lowest optical vibration's kinetic energy is 55% P and 45% Si, and the highest one's 69% Si and 31% P.", "The remaining notes are on the crystal's structure and ground state.", "At its size, the gap in r²SCAN is typically 20 to 40% too narrow, by our tests, and can be under half the real one."]}, "run_times": {"this_property": ["r²SCAN DFPT Γ-point phonons, permittivity and Born charges with their ground state (7 atoms, 500 k-points, 14×14×14 k-mesh for the density and further k-points of its own for the field's response): 45 s on 16 vCPUs (AMD EPYC)."]}}